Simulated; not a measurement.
{"formula": "ZrAg", "space_group": "P4/nmm", "property": "surface energy and work function", "of": {"face": "(1 0 0)", "termination": "ZrAg, with ZrAg at 1.74 Å beneath it as cut"}, "method": {"name": "r²SCAN on a slab", "program": "dft", "known_error": "In our r²SCAN tests, work functions were 0.2 eV too low on average and up to 0.7 (37 faces of 16 crystals), and five elements' mean surface energies within 21% of measurement; compounds' are untested."}, "notes": ["The surface stress is rough: in our test on one face of a metal, it went from 0.8 to 1.9 N/m with the mesh and the thickness.", "The slab is bare and stoichiometric. A learned potential (PET-OMat) chose its cut and starting positions, from which r²SCAN relaxed it. A reconstruction may have been missed, and no other thickness was tried."], "values": {"surface_energy_J_per_m2": 1.76, "work_function_eV": 3.42, "tensile_surface_stress_averaged_over_directions_N_per_m": 2.1, "outer_atoms_move_out_from_slab_middle_A": {"Zr": -0.12, "Ag": 0.0}}, "structure": {"origin_choice": 2, "cell": {"a": 3.48, "c": 6.607}, "sites": [["Zr", "2c", 0.25, 0.25, 0.1443], ["Ag", "2c", 0.25, 0.25, 0.6128]], "relaxed_in": "r²SCAN", "starting_structure": "a measured one from the Crystallography Open Database", "slab": {"atoms": 16, "thickness_A": 13.9, "surface_cell": {"a": 3.48, "b": 6.61, "gamma": 90.0}}}, "ground_state": {"method": "r²SCAN", "program": "dft", "energy_above_hull_meV_per_atom": 0, "magnetic_order": "none"}, "notes_on_the_results": {"notes": ["The cut breaks 17.4 Zr–Ag (2.94 Å), 17.4 Zr–Zr (3.11 to 3.48 Å) and 8.7 Ag–Ag (2.88 Å) bonds per nm², for the two new faces together.", "Another cut of this face gives 1.85 J/m²."]}, "run_times": {"this_property": ["The learned potential PET-OMat, first guess at the structure, which DFT may not use (4 atoms): 9 s on 4 vCPUs (AMD EPYC).", "The learned potential PET-OMat, screening and relaxations of candidate slabs, 3 runs (at most 112 atoms): from 22 s (1 face) to 1.7 min (14 faces) on 16 vCPUs, summing to 2.5 min.", "r²SCAN relaxation in a fixed cell (8 atoms, 121 k-points, cell with vacuum, 3 steps): 17 s on 4 vCPUs (AMD EPYC).", "r²SCAN relaxation in a fixed cell, 5 runs (cell with vacuum, 5 steps): from 19 s (16 atoms, 66 k-points) to 1.7 min (40 atoms, 33 k-points) on 16 vCPUs (AMD EPYC), summing to 4.6 min.", "r²SCAN single point, 6 runs: from 12 s (4 atoms, 2,560 k-points) to 45 s (8 atoms, 1,408 k-points) on 4 vCPUs (AMD EPYC), summing to 2.8 min.", "r²SCAN single point, 5 runs (cell with vacuum): from 21 s (16 atoms, 144 k-points) to 1.9 min (40 atoms, 64 k-points) on 16 vCPUs (AMD EPYC), summing to 5.5 min.", "Together these used 3.6 vCPU-hours.", "These runs were for 6 cuts of its faces together."]}}